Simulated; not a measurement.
{"formula": "RbBr2Cl", "space_group": "R3m", "property": "electric field gradients and quadrupole couplings", "method": {"name": "r²SCAN+rVV10", "program": "dft", "known_error": "In our tests on 74 crystals, 83 quadrupole couplings of various elements lay typically 10% from the measured ones, and within 25% four times in five, though small ones can be far off."}, "notes": ["The gradients are for atoms at rest. Vzz is the tensor's principal value of largest size. A coupling is the size of eQVzz/h, for the isotope's tabulated quadrupole moment Q (Stone, IAEA, INDC(NDS)-0833, 2021). A site's number counts its element's sites in the structure's order.", "The remaining notes are on the crystal's structure and ground state.", "The gap of a halide in r²SCAN+rVV10 is typically 25 to 35% too narrow, by our tests."], "caution": "The crystal's structure or ground state is in some doubt; see the notes after the results.", "values": {"sites": {"Rb": {"Vzz_1e21_V_per_m2": 2.04, "asymmetry": 0.01, "isotope": "87Rb", "quadrupole_coupling_size_MHz": 6.59, "highest_NQR_line_MHz": 3.29}, "Br1": {"Vzz_1e21_V_per_m2": 58.0, "asymmetry": 0.0, "isotope": "79Br", "quadrupole_coupling_size_MHz": 433, "highest_NQR_line_MHz": 216}, "Br2": {"Vzz_1e21_V_per_m2": 115, "asymmetry": 0.0, "isotope": "79Br", "quadrupole_coupling_size_MHz": 861, "highest_NQR_line_MHz": 430}, "Cl": {"Vzz_1e21_V_per_m2": 23.4, "asymmetry": 0.0, "Vzz_axis": "along c (towards a neighbouring Br)", "isotope": "35Cl", "quadrupole_coupling_size_MHz": 46.1, "highest_NQR_line_MHz": 23.1}}}, "structure": {"cell": {"a": 6.071, "c": 11.787}, "sites": [["Rb", "3a", 0, 0, 0], ["Br", "3a", 0, 0, 0.2972], ["Br", "3a", 0, 0, 0.5103], ["Cl", "3a", 0, 0, 0.7181]], "relaxed_in": "r²SCAN+rVV10", "starting_structure": "a calculated one from the Alexandria database"}, "ground_state": {"method": "r²SCAN+rVV10", "program": "dft", "energy_above_hull_meV_per_atom": 40, "magnetic_order": "none"}, "notes_on_the_results": {"notes": ["By Löwdin's projections, Cl's p orbital along the axis of Vzz holds 1.54 electrons, and the two across it 1.97 each on average. These counts move charge from anions to cations, so they compare only between sites with like neighbours, and to about 0.03 electron. In our tests such counts followed large changes of a gradient, but not always those of about 10%.", "The remaining notes are on the crystal's structure and ground state.", "The crystal's relaxation began in space group Cm with 4 atoms in the primitive cell, and ended within 0.03 Å of the higher symmetry of space group R3m.", "The crystal lies 40 meV per atom above another structure of this formula, one from our own calculations in space group Pnma."]}, "run_times": {"this_property": ["r²SCAN+rVV10 single point with electric field gradients (4 atoms, 288 k-points): 18 s on 4 vCPUs (Intel Xeon).", "r²SCAN+rVV10 single point (4 atoms, 288 k-points): 23 s on 4 vCPUs (Intel Xeon).", "Together these used 2.7 vCPU-minutes."]}}